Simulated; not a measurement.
{"formula": "Hf3N4", "space_group": "I-43d", "property": "point defect", "of": {"defect": "Nb on Hf's site"}, "method": {"name": "HSE06 supercell at one k-point, with the atoms held where r²SCAN left them after a search in PBEsol, and corrected for its size", "program": "VASP 6.6.1, with our DFT code for the band gap and the permittivities, and pydefect 0.10.1 for the correction", "known_error": "Twenty donors' levels were 0.13 eV from measured ones on average, but the eight deeper than 0.1 eV were 0.3 off and the worst 1.2."}, "notes": ["Where Nb has a partly filled d or f shell, its levels are less sure, since its structures and spins are r²SCAN's, and a hybrid too can misplace such a shell.", "Only the nearest neighbours are listed, so longer bonds may be left out.", "The remaining notes are on the crystal's structure and ground state.", "The measured crystal that matches it was made under high pressure, and may be only metastable at normal pressure.", "A real form can lie above another if it is made at high pressure or temperature. DFT can also misrank two forms, as r²SCAN puts rutile above anatase, and hcp Co above bcc.", "The gap in r²SCAN is typically 20 to 30% too narrow, by our tests.", "With spin–orbit coupling a gap in r²SCAN is usually too narrow, so it needn't be nearer the real one than the gap without."], "caution": "The crystal's structure or ground state is in some doubt; see the notes after the results.", "structure": {"cell": {"a": 6.708}, "sites": [["Hf", "12a", 0.375, 0, 0.25], ["N", "16c", 0.0649, 0.0649, 0.0649]], "relaxed_in": "r²SCAN", "starting_structure": "a measured one from the Crystallography Open Database"}, "values": {"host_band_gap_eV": 1.95, "stable_charges": [1, 0], "transition_levels": [{"charges": "+1/0", "above_valence_band_eV": 1.79, "below_conduction_band_eV": 0.15}]}, "ground_state": {"method": "r²SCAN", "program": "our DFT code", "energy_above_hull_meV_per_atom": 87, "magnetic_order": "none"}, "notes_on_the_results": {"notes": ["Charges from +1 to −3 were calculated, in a supercell of 56 atoms whose images lie 9.5 Å apart. There, at one mean-value k-point, away from Γ, VASP relaxed 18 defect structures with PBEsol, and then, with r²SCAN, the best at each charge that the defect held. A relaxation stops, often at its first step in the second functional, once it is predicted to gain under 4 meV more in the first or 8 meV in the second, and that gain is counted. One that runs out of steps may have up to 50 meV left. The size correction (after Kumagai and Oba) uses a static permittivity of 41.", "VASP then ran HSE06 on five of the defect's structures and on the perfect cell, with the atoms held. Those are the states that were stable in r²SCAN or might become so, and the hybrid hasn't tested any other charge. The valence-band top is the perfect cell's highest level, moved by r²SCAN's step from its k-point to the true top, and the gap of 1.9 eV is HSE06's by our DFT code. These values leave out spin–orbit coupling, which narrows the ground state's gap by 0.11 eV.", "As the Fermi level rises through the gap, the defect's charge goes from +1 to 0. (+1/0) lies 1.79 eV above the valence-band top and 0.15 eV below the conduction-band bottom. No negative state was found to be stable in the gap (though the crossing (0/−1) lies only 0.16 eV inside the conduction band).", "Counting from the valence-band top, the study from r²SCAN's energies, in the same gap, has (+1/0) at 1.83 eV.", "At a charge of +1, it has 8 N at 2.14 to 2.44 Å, where Hf had 8 N at 2.19 to 2.46 Å. At a charge of 0, with one unpaired electron and 71% of the atoms' spin on one Nb, it has 8 N at 2.21 to 2.43 Å, where Hf had 8 N at 2.19 to 2.46 Å.", "The remaining notes are on the crystal's structure and ground state.", "The crystal lies 87 meV per atom above another structure of this formula, one from OQMD in space group C2/m."]}, "run_times": {"this_property": ["Our DFT code, HSE06 single point with band energies (14 atoms, 5×5×5 k-mesh, bands at 1 k-point): 54 s on 16 vCPUs (AMD EPYC).", "Our DFT code, r²SCAN single point with band energies (14 atoms, 5×5×5 k-mesh, bands at 4 k-points): 10 s on 4 vCPUs (AMD EPYC).", "Our DFT code, r²SCAN DFPT Γ-point phonons, permittivity and Born charges with their ground state (14 atoms, 6×6×6 k-mesh, further k-points of its own for the field's response): 65 s on 16 vCPUs (AMD EPYC).", "pydefect, finite-size charge corrections, 23 runs: 2 to 3 s each on 4 vCPUs, summing to 60 s.", "Its runs, timed or not, include those on the perfect crystal, and the semilocal search for the defect's structures."]}}